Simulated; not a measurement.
{"formula": "C15H9Cl2NO3", "space_group": "P-1", "property": "electric field gradients and quadrupole couplings", "method": {"name": "r²SCAN+rVV10", "program": "dft", "known_error": "In our tests on 74 crystals, 83 quadrupole couplings of various elements lay typically 10% from the measured ones, and within 25% four times in five, though small ones can be far off."}, "notes": ["The gradients are for atoms at rest. Vzz is the tensor's principal value of largest size. A coupling is the size of eQVzz/h, for the isotope's tabulated quadrupole moment Q (Stone, IAEA, INDC(NDS)-0833, 2021). A site's number counts its element's sites in the structure's order.", "Our tests had no ²H, and no ¹⁴N in a molecule. Where water or a CH₃, NH₃ or NH₄ group turns, a measured coupling is an average, and can be far smaller.", "The remaining notes are on the crystal's structure and ground state.", "In a crystal of molecules, the gap in r²SCAN+rVV10 was typically 35 to 45% narrower than by G₀W₀ in our tests."], "values": {"sites": {"C1": {"Vzz_1e21_V_per_m2": 2.64, "asymmetry": 0.36}, "C2": {"Vzz_1e21_V_per_m2": -3.62, "asymmetry": 0.49}, "C3": {"Vzz_1e21_V_per_m2": 3.05, "asymmetry": 0.14}, "C4": {"Vzz_1e21_V_per_m2": 2.11, "asymmetry": 0.27}, "C5": {"Vzz_1e21_V_per_m2": 2.03, "asymmetry": 0.28}, "C6": {"Vzz_1e21_V_per_m2": -3.42, "asymmetry": 0.54}, "C7": {"Vzz_1e21_V_per_m2": 4.23, "asymmetry": 0.37}, "C8": {"Vzz_1e21_V_per_m2": 2.15, "asymmetry": 0.48}, "C9": {"Vzz_1e21_V_per_m2": 3.01, "asymmetry": 0.06}, "C10": {"Vzz_1e21_V_per_m2": 3.79, "asymmetry": 0.06}, "C11": {"Vzz_1e21_V_per_m2": 3.53, "asymmetry": 0.23}, "C12": {"Vzz_1e21_V_per_m2": 2.53, "asymmetry": 0.25}, "C13": {"Vzz_1e21_V_per_m2": 4.42, "asymmetry": 0.16}, "C14": {"Vzz_1e21_V_per_m2": -3.07, "asymmetry": 0.69}, "C15": {"Vzz_1e21_V_per_m2": 3.89, "asymmetry": 0.29}, "H1": {"Vzz_1e21_V_per_m2": 2.91, "asymmetry": 0.08, "isotope": "2H", "quadrupole_coupling_size_MHz": 0.201, "highest_NQR_line_MHz": 0.155}, "H2": {"Vzz_1e21_V_per_m2": 2.83, "asymmetry": 0.07, "isotope": "2H", "quadrupole_coupling_size_MHz": 0.195, "highest_NQR_line_MHz": 0.15}, "H3": {"Vzz_1e21_V_per_m2": 2.82, "asymmetry": 0.08, "isotope": "2H", "quadrupole_coupling_size_MHz": 0.195, "highest_NQR_line_MHz": 0.15}, "H4": {"Vzz_1e21_V_per_m2": 2.89, "asymmetry": 0.09, "isotope": "2H", "quadrupole_coupling_size_MHz": 0.2, "highest_NQR_line_MHz": 0.154}, "H5": {"Vzz_1e21_V_per_m2": 2.81, "asymmetry": 0.06, "isotope": "2H", "quadrupole_coupling_size_MHz": 0.194, "highest_NQR_line_MHz": 0.149}, "H6": {"Vzz_1e21_V_per_m2": 2.91, "asymmetry": 0.06, "isotope": "2H", "quadrupole_coupling_size_MHz": 0.201, "highest_NQR_line_MHz": 0.154}, "H7": {"Vzz_1e21_V_per_m2": 2.72, "asymmetry": 0.04, "isotope": "2H", "quadrupole_coupling_size_MHz": 0.188, "highest_NQR_line_MHz": 0.143}, "H8": {"Vzz_1e21_V_per_m2": 2.88, "asymmetry": 0.03, "isotope": "2H", "quadrupole_coupling_size_MHz": 0.199, "highest_NQR_line_MHz": 0.151}, "H9": {"Vzz_1e21_V_per_m2": 2.76, "asymmetry": 0.02, "isotope": "2H", "quadrupole_coupling_size_MHz": 0.191, "highest_NQR_line_MHz": 0.144}, "O1": {"Vzz_1e21_V_per_m2": -22.4, "asymmetry": 0.64, "isotope": "17O", "quadrupole_coupling_size_MHz": 13.9, "highest_NQR_line_MHz": 3.9}, "O2": {"Vzz_1e21_V_per_m2": -17.4, "asymmetry": 0.16, "isotope": "17O", "quadrupole_coupling_size_MHz": 10.8, "highest_NQR_line_MHz": 3.22}, "O3": {"Vzz_1e21_V_per_m2": -22.3, "asymmetry": 0.65, "isotope": "17O", "quadrupole_coupling_size_MHz": 13.8, "highest_NQR_line_MHz": 3.87}, "N": {"Vzz_1e21_V_per_m2": -2.45, "asymmetry": 0.06, "isotope": "14N", "quadrupole_coupling_size_MHz": 1.21, "highest_NQR_line_MHz": 0.928}, "Cl1": {"Vzz_1e21_V_per_m2": 35.0, "asymmetry": 0.15, "Vzz_axis": "towards a neighbouring C", "isotope": "35Cl", "quadrupole_coupling_size_MHz": 69.1, "highest_NQR_line_MHz": 34.7}, "Cl2": {"Vzz_1e21_V_per_m2": 35.7, "asymmetry": 0.17, "Vzz_axis": "towards a neighbouring C", "isotope": "35Cl", "quadrupole_coupling_size_MHz": 70.5, "highest_NQR_line_MHz": 35.4}}}, "structure": {"cell": {"a": 7.09, "b": 8.595, "c": 11.556, "alpha": 89.66, "beta": 79.87, "gamma": 66.51}, "sites": [["C", "2i", 0.1353, 0.0084, 0.1548], ["C", "2i", 0.1442, 0.0237, 0.2734], ["C", "2i", 0.168, 0.852, 0.1054], ["C", "2i", 0.1829, 0.8861, 0.3428], ["C", "2i", 0.21, 0.7074, 0.1709], ["C", "2i", 0.2158, 0.7301, 0.2908], ["C", "2i", 0.2517, 0.5424, 0.1185], ["C", "2i", 0.2505, 0.5014, 0.0062], ["C", "2i", 0.2727, 0.3164, 0.647], ["C", "2i", 0.272, 0.3767, 0.7585], ["C", "2i", 0.302, 0.1489, 0.626], ["C", "2i", 0.3045, 0.2683, 0.8505], ["C", "2i", 0.3095, 0.3215, 0.9723], ["C", "2i", 0.3303, 0.0436, 0.7191], ["C", "2i", 0.3348, 0.0992, 0.8302], ["H", "2i", 0.1103, 0.1168, 0.1025], ["H", "2i", 0.1682, 0.8392, 0.0121], ["H", "2i", 0.1925, 0.8974, 0.4346], ["H", "2i", 0.2124, 0.5949, 0.9413], ["H", "2i", 0.2508, 0.5078, 0.7714], ["H", "2i", 0.2503, 0.4009, 0.5761], ["H", "2i", 0.2935, 0.4374, 0.1751], ["H", "2i", 0.3006, 0.101, 0.5401], ["H", "2i", 0.366, 0.0131, 0.8999], ["O", "2i", 0.3415, 0.7861, 0.7852], ["O", "2i", 0.3623, 0.2122, 0.043], ["O", "2i", 0.3746, 0.8146, 0.5973], ["N", "2i", 0.3514, 0.8689, 0.6992], ["Cl", "2i", 0.1101, 0.218, 0.3355], ["Cl", "2i", 0.2729, 0.5606, 0.3791]], "relaxed_in": "r²SCAN+rVV10", "starting_structure": "a measured one from the Crystallography Open Database"}, "ground_state": {"method": "r²SCAN+rVV10", "program": "dft", "energy_above_hull_meV_per_atom": 398, "magnetic_order": "none"}, "notes_on_the_results": {"notes": ["By Löwdin's projections, Cl1's p orbital along the axis of Vzz holds 1.27 electrons, and the two across it 1.93 each on average; Cl2's p orbital along the axis of Vzz holds 1.26 electrons, and the two across it 1.93 each on average. These counts move charge from anions to cations, so they compare only between sites with like neighbours, and to about 0.03 electron. In our tests such counts followed large changes of a gradient, but not always those of about 10%."]}, "run_times": {"this_property": ["r²SCAN+rVV10 single point with electric field gradients (60 atoms, 80 k-points): 44 s on 16 vCPUs (Intel Xeon).", "r²SCAN+rVV10 single point (60 atoms, 80 k-points): 76 s on 16 vCPUs (Intel Xeon).", "Together these used 32 vCPU-minutes."]}}